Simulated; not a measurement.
{"formula": "Na4PaPu3S8", "space_group": "R-3m", "property": "band gap", "method": {"name": "HSE06, without phonons or spin–orbit coupling", "program": "dft"}, "notes": ["HSE06 exaggerates a metal's splitting of the spins, and can make a half-metal of one that really has no such gap, or no moments.", "The calculation keeps the crystal's symmetry, so it could miss a gap that needs orbitals or charges to order, or atoms to pair.", "The remaining notes are on the crystal's structure and ground state.", "Few compounds of Pa have been made, so a missing competing phase is likelier than usual.", "A partly filled 5f shell has several states in r²SCAN, and a calculation can end in one that is up to 0.1 eV per atom above the lowest, with another gap and another ranking of the magnetic orders.", "The ground state's moments on protactinium and plutonium are the spins alone, without the orbital moments that spin–orbit coupling brings. The real moments on protactinium and plutonium, and their order, may be quite different, or they may vanish.", "r²SCAN can give a metal moments that are too large, or that the real one lacks, and can choose the wrong order."], "caution": "Some of these results are doubtful; see the notes after them.", "values": {"band_gap_eV": 0.0, "gap_of_one_spin_eV": 3.91}, "structure": {"cell": {"a": 8.189, "c": 19.787}, "sites": [["Na", "3a", 0, 0, 0], ["Na", "9e", 0.5, 0, 0], ["Pa", "3b", 0, 0, 0.5], ["Pu", "9d", 0.5, 0, 0.5], ["S", "6c", 0, 0, 0.2443], ["S", "18h", 0.1624, 0.8376, 0.5771]], "relaxed_in": "r²SCAN", "starting_structure": "a calculated one from the Alexandria database"}, "ground_state": {"method": "r²SCAN", "program": "dft", "energy_above_hull_meV_per_atom": 3, "band_gap_eV": 0.0, "band_gap_with_spin_orbit_eV": 0.0, "magnetic_order": "ferromagnetic", "kind_of_order_is_decided_in_this_method": false}, "notes_on_the_results": {"notes": ["It is a half-metal in HSE06: the minority spin has a gap of 3.91 eV, with the Fermi level about 3.5 eV above the gap's lower edge.", "HSE06's state is the lower of two that were found with the d or f orbitals filled differently, by 22 meV per atom.", "In r²SCAN it is a half-metal too.", "The remaining notes are on the crystal's structure and ground state.", "The magnetic order is undecided, since the lowest states are too close to rank with confidence.", "The ground state's Fermi level lies less than 0.1 eV above a gap of about 0.3 eV, with 1 electron between them for every 16 atoms. r²SCAN puts the filled 5f levels of protactinium and plutonium too high and the empty ones too low, which can close a gap, and then makes its magnetic order unreliable."], "on_the_method": {"known_error": "In our tests HSE06 and r²SCAN disagreed on which magnets are half-metals, as on Co₂MnSi and Co₂FeSi, and we have no test of one spin's gap against measurement."}}, "run_times": {"this_property": ["HSE06 single point with band energies (16 atoms, 50 k-points, bands at 4 k-points, spin-polarised): 14 min on 16 vCPUs (AMD EPYC).", "HSE06 single point with band energies (16 atoms, 50 k-points, bands at 4 k-points, spin-polarised): 27 min on 32 vCPUs (Intel Xeon).", "PBEsol+U single point, 7 runs (16 atoms, 9 k-points, spin-polarised): 26 s to 5.0 min each on 4 vCPUs (Intel Xeon), summing to 22 min.", "PBEsol+U search for the lowest filling of the orbitals (16 atoms, 9 k-points, spin-polarised, light settings): 5.0 min on 4 vCPUs (Intel Xeon).", "Together these used 20 vCPU-hours."]}}